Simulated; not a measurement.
{"material": "amorphous N₃₁H₂₆Si₂₃C₂₀ at 2.621 g/cm³", "nominal_atomic_percent": {"C": 20.0, "H": 26.0, "N": 31.0, "Si": 23.0}, "how_its_cells_were_made": "Learned potentials (NEPs) cooled 6 melts of about 122 atoms (starting temperature 4000 K) at 8.8 to 35 K/ps, at the stated density. Of several coolings of each, the amorphous one of lowest energy was annealed by the learned potential PET-MAD. The amorphous ones were 6 from NEP89. VASP, in r²SCAN+rVV10 without spin, then relaxed each glass's atoms at 0 K. Springs hindered gas molecules from forming while it was hot. The density is an input. So fast a quench leaves far more dangling bonds than a real film has, and the composition may really crystallise or unmix.", "remarks": ["Some of these results are doubtful; see the notes after them."], "cell": "Number 4 of 6. One cell's values scatter about the glass's.", "atoms_in_the_cell": {"C": 24, "H": 32, "N": 38, "Si": 28}, "structure": {"method": "A learned potential's quench, last relaxed in r²SCAN+rVV10 by our DFT code.", "cubic_cell_side_angstrom": 10.127, "positions_angstrom": {"C": [[2.8, 7.45, 8.12], [9.19, 9.89, 5.42], [9.66, 8.24, 10.02], [5.35, 9.22, 8.79], [4.47, 7.14, 0.53], [6.37, 5.3, 3.98], [7.36, 7.65, 8.95], [1.99, 6.33, 7.64], [4.27, 6.35, 3.56], [0.27, 5.21, 1.73], [0.07, 8.7, 8.66], [8.56, 6.17, 0.36], [5.23, 5.42, 3.2], [8.99, 5.45, 1.37], [3.42, 6.87, 2.65], [5.12, 10.1, 1.38], [3.35, 6.42, 1.26], [6.83, 9.02, 9.21], [7.58, 4.96, 3.46], [1.06, 5.56, 8.35], [3.18, 10.12, 4.02], [7.83, 4.72, 2.04], [8.53, 7.29, 9.77], [8.33, 8.71, 4.97]], "H": [[3.45, 5.34, 1.16], [1.05, 7.75, 1.96], [1.0, 5.78, 9.43], [7.31, 5.27, 9.5], [6.31, 5.58, 5.03], [0.33, 1.83, 5.49], [8.82, 5.54, 7.46], [0.31, 7.7, 0.41], [2.91, 7.77, 2.91], [5.45, 6.94, 0.97], [5.18, 4.96, 2.23], [4.71, 10.04, 2.38], [4.46, 6.7, 9.65], [6.94, 4.88, 1.45], [7.42, 7.14, 2.42], [6.56, 7.01, 9.32], [0.72, 4.29, 1.36], [3.95, 0.67, 4.39], [9.58, 9.5, 8.27], [6.09, 9.62, 1.43], [2.43, 6.71, 0.75], [1.18, 3.27, 2.89], [10.07, 7.88, 7.93], [0.11, 0.93, 7.96], [8.57, 0.65, 5.57], [5.87, 7.5, 2.87], [0.38, 5.25, 2.81], [9.68, 9.66, 6.37], [4.4, 6.86, 4.51], [3.17, 5.06, 8.78], [0.89, 5.98, 1.28], [3.77, 9.28, 3.63]], "N": [[1.7, 3.08, 0.19], [8.68, 4.78, 4.28], [1.95, 7.84, 5.2], [0.28, 4.54, 7.95], [3.95, 4.45, 9.01], [2.56, 0.73, 2.85], [6.67, 2.17, 2.19], [7.54, 9.92, 9.81], [9.31, 2.37, 3.01], [8.78, 2.65, 0.19], [4.07, 2.67, 1.29], [3.19, 4.87, 5.43], [4.58, 2.59, 4.13], [2.19, 10.02, 7.15], [8.47, 9.9, 2.32], [7.34, 2.49, 4.93], [3.59, 1.7, 8.67], [6.24, 0.15, 4.18], [5.49, 3.65, 6.73], [2.0, 3.37, 3.47], [2.58, 9.45, 0.08], [6.76, 4.51, 9.08], [8.45, 6.13, 6.72], [0.58, 1.79, 8.24], [9.33, 7.62, 4.61], [0.29, 0.7, 1.06], [0.79, 5.36, 5.24], [4.48, 8.81, 6.07], [0.15, 10.11, 4.41], [2.62, 2.61, 6.18], [0.04, 2.81, 5.63], [6.07, 1.98, 9.5], [6.76, 7.88, 2.59], [7.22, 8.46, 5.97], [5.93, 0.99, 6.81], [8.13, 2.68, 7.58], [5.53, 6.45, 7.35], [1.13, 8.61, 2.48]], "Si": [[2.84, 9.25, 5.69], [4.11, 3.46, 5.68], [1.7, 3.83, 5.13], [3.31, 3.04, 9.86], [4.5, 7.87, 7.57], [7.17, 7.15, 7.13], [1.82, 9.94, 1.55], [9.77, 0.73, 2.88], [0.38, 2.19, 10.08], [3.29, 2.42, 2.86], [9.81, 3.15, 7.39], [9.36, 6.02, 5.27], [6.16, 1.87, 3.82], [0.69, 8.44, 4.16], [5.37, 4.81, 8.07], [6.76, 2.49, 6.52], [8.87, 3.11, 4.5], [8.17, 2.89, 1.8], [5.17, 0.96, 8.4], [7.47, 2.95, 9.17], [2.36, 1.56, 7.49], [1.93, 8.95, 8.6], [5.49, 1.73, 1.0], [7.37, 9.19, 3.43], [4.29, 8.97, 0.21], [8.9, 9.69, 0.69], [5.94, 9.68, 5.79], [2.14, 6.19, 5.84]]}}, "density": {"method": "It's an input.", "g_per_cm3": 2.62}, "pressure": {"method": "The static pressure at that density, in r²SCAN+rVV10 by our DFT code.", "known_error": "It was within 1.5 GPa of VASP's in 19 films. It depends on the quench, and isn't a prediction of a deposited film's stress.", "gpa": 0.8}, "thermal_conductivity": {"method": "Calculated by the harmonic theory of Allen and Feldman, in r²SCAN+rVV10 without spin, by our plane-wave PAW DFT code. That relaxed the cell's atoms again at its volume, to 0.003 eV/Å, and found its force constants by perturbation theory, at 500 eV and the k-point (¼, ¼, ¼). They were interpolated to 4×4×4 wavevectors. The long-ranged forces of the Born charges are left out in this cell, where the filled and empty levels at that k-point, which may be a defect's, lie within 0.5 eV, and the levels there are smeared by 0.05 eV. A mode's diffusivity sums its couplings to the others by the heat flux, and we gave that sum's delta function a Gaussian's standard deviation of 1.9 meV, which is four spacings of the lower half of the modes. The modes have Bose–Einstein statistics, and the structure is frozen at every temperature. Anharmonicity, the long free paths of sound waves, any electrons' heat and a film's interfaces are left out.", "known_error": "It failed its check, and can read far too low. For 17 films of silicon nitride, silicon and carbon at room temperature, it gave a median 0.7 of the measured value, and 0.4 to 1.0 for eight in ten. It told them apart no better than one constant does. Hydrogenated silicon came out at a third of the measured value, and a bulk diamond-like carbon at under a tenth. Three carbon films read 0.8 to 1.5 at room temperature, and 0.4 to 0.9 at 100 K.", "cautions": ["Some of these results are doubtful; see the notes after them."], "at_300_k_w_per_m_k": 1.19, "along_x_y_and_z_at_300_k_w_per_m_k": [1.29, 1.05, 1.22], "by_temperature_w_per_m_k": {"100 K": 0.454, "150 K": 0.726, "200 K": 0.931, "250 K": 1.08, "300 K": 1.19, "400 K": 1.33, "500 K": 1.41, "600 K": 1.47}, "notes_on_the_results": {"cautions": ["In this cell, halving or doubling the Gaussian changes the value at 100 K by 17%."]}}, "notes_on_the_results": {"remarks": ["The cells together hold free molecules, which a real film might lose: 1 CH4."]}, "run_times": ["r²SCAN+rVV10 relaxation, perturbation theory and Allen–Feldman sums in our DFT code (122 atoms): 637 s on 16 vCPUs (AMD EPYC)."]}